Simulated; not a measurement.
{"formula": "LiMg(NH3)2(BH4)3", "space_group": "P6_3/m", "property": "point defect", "of": {"defect": "N vacancy"}, "method": {"name": "r²SCAN supercell at one k-point, searched from several starting structures in PBEsol, corrected for its size, and set against HSE06's band edges", "program": "VASP 6.6.1, with our DFT code for the band edges and the permittivity, and pydefect 0.10.1 for the correction", "known_error": "Seven anion vacancies' levels were 0.6 eV from measured ones on average; formation energies were 0.5 eV off for Schottky and Frenkel pairs, nearly all in halides, and a like calculation of neutral oxygen vacancies was 0.8 eV off."}, "notes": ["Charges from +3 to −1 were calculated, in a supercell of 150 atoms whose images lie 11.0 Å apart. There, at one mean-value k-point, away from Γ, VASP relaxed 17 defect structures with PBEsol, and then, with r²SCAN, the best at each charge that the defect held. A relaxation stops, often at its first step in the second functional, once it is predicted to gain under 4 meV more in the first or 8 meV in the second, and that gain is counted. One that runs out of steps may have up to 50 meV left. The size correction (after Kumagai and Oba) uses a static permittivity of 4.8 to 9.3 by axis.", "Only the nearest neighbours are listed, so longer bonds may be left out.", "The remaining notes are on the crystal's structure and ground state.", "The gap in r²SCAN is typically 20 to 30% too narrow, by our tests."], "caution": "Some of these results are doubtful; see the notes after them.", "values": {"stable_charges": null, "transition_levels": null, "formation_energy_with_fermi_level_at_valence_band_top_eV": null, "formation_energy_with_fermi_level_in_mid_gap_eV": null}, "structure": {"cell": {"a": 7.778, "c": 7.845}, "sites": [["Li", "2b", 0, 0, 0], ["Mg", "2c", "1/3", "2/3", 0.25], ["B", "6h", 0.0567, 0.3061, 0.25], ["N", "4f", "1/3", "2/3", 0.5205], ["H", "6h", 0.0313, 0.4496, 0.25], ["H", "6h", 0.1247, 0.7674, 0.25], ["H", "12i", 0.0221, 0.7881, 0.6216], ["H", "12i", 0.227, 0.6921, 0.5698]], "relaxed_in": "r²SCAN", "starting_structure": "a calculated one from the Open Quantum Materials Database"}, "ground_state": {"method": "r²SCAN", "program": "our DFT code", "energy_above_hull_meV_per_atom": 0, "magnetic_order": "none"}, "notes_on_the_results": {"notes": ["The band edges are HSE06's, by our DFT code, 7.9 eV apart. Aligned by the mean electrostatic potential, HSE06's valence-band top lies 0.58 eV below r²SCAN's, and its conduction-band bottom 0.31 eV above r²SCAN's, whose gap is 7.00 eV with the supercell's settings. Unless it is said below, a deep level stays put while those edges move, so its depth changes by that edge's shift.", "The defect's levels aren't settled, since at a charge of +1 a run didn't finish or didn't settle, and at a charge of +3 and −1 the whole cell rearranged.", "The study goes on without counting those runs of the defect, so none of the numbers below is settled. That leaves no calculated state at a charge of +3, though one there may be stable. It may lie far lower, so any formation energy below may be far too high, and any charge beyond those that were calculated is a guess. Started from the distortion around one of the defect's states, the perfect supercell falls by 1.10 eV in PBEsol, and each state's energy may hold a gain of that kind. As the Fermi level rises through the gap, the defect's charge goes from +1 to −1. (+1/−1) lies 4.59 eV above the valence-band top and 3.30 eV below the conduction-band bottom. It takes more than one electron at once (negative U), and there the charge 0 lies 0.15 eV higher.", "At a charge of +1, one H atom nearby moves 2.1 Å away from the site, and then has 1 H at 0.85 Å, and 4 atoms have between them formed 2 H–H bonds of 0.75 to 0.85 Å. At a charge of −1, one H atom nearby moves 1.6 Å away from the site, and then has 1 H at 0.77 Å, while 2 other H atoms move 0.8 to 1.4 Å.", "Formation energy, not settled: 1.28 eV with the Fermi level in mid-gap (−2.66 eV at the valence-band top and −1.36 eV at the conduction-band bottom), with a chemical potential, counted from the element at 0 K, of −1.80 eV for N, in equilibrium with solid BN from the Materials Project, solid MgH₂ from the Materials Project, solid LiBH₄ from the Materials Project and solid Mg(BH₄)₂ from the Materials Project. By these energies the crystal can't form from H₂ and N₂ at 1000 K and 1 bar (−0.71 eV for H and −1.03 eV for N), so the growth that needs the least of those gases is taken, whether or not it is the best. Under the conditions that favour it least, it costs 0.14 eV more. Where the energy is below zero, the defect would form until it had moved the Fermi level.", "At a charge of −1 the defect can capture a hole from the valence-band top, which frees 4.44 eV. Its luminescence isn't settled, since its levels aren't, so these numbers are only for information. The atoms then rearrange, by 13.3 amu^½ Å in mass-weighted distance, and give 2.41 eV to phonons, so the emission peaks at 2.03 eV. Of that relaxation, 0.46 eV is the correction for the cell's size, mostly for the ions' polarisation beyond it. The motion and its forces are only those within the cell. An atom moves by 1.5 Å or more, so that distance is too long if a like site lies nearer. By the forces that set off that motion, the phonons' mean energy is 69 meV, and so the Huang–Rhys factor is 35. That makes the band 0.96 eV wide at half its height in the cold, and 1.03 eV at 300 K. The two states' parabolas cross 0.43 eV up, which is the classical barrier to capture without light. Any error in HSE06's gap passes into these energies. This capture is at the level (0/−1), 4.44 eV above the valence-band top and 3.45 eV below the conduction-band bottom. That isn't among the levels above, since the state at a charge of 0 misses being stable by 0.15 eV where it comes nearest. In that state, with one unpaired electron and 76% of the atoms' spin on one H, one H atom nearby moves 2.3 Å away from the site, and then has 1 B at 1.20 Å, while one other H atom moves 1.9 Å, and two H have formed a bond of 0.75 Å.", "At a charge of +3, +1 and −1 at least one starting structure didn't settle, or rearranged the whole cell, and is left out. It didn't settle on every site, so a lower one may have been missed.", "These further numbers aren't settled. States at a charge of +3 and −1 aren't counted, since the whole cell rearranged. If they are counted, then by r²SCAN's own states, at +3, +1, 0 and −1, (+3/+1) lies 2.08 eV above the valence-band top, and (+1/−1) lies 3.67 eV below the conduction-band bottom.", "The remaining notes are on the crystal's structure and ground state.", "The crystal's relaxation began in space group P6_3 with 50 atoms in the primitive cell, and ended within 0.03 Å of the higher symmetry of space group P6_3/m."]}, "run_times": {"this_property": ["Our DFT code, r²SCAN single point (50 atoms, 3×3×3 k-mesh): 14 s on 4 vCPUs (Intel Xeon).", "Our DFT code, r²SCAN single point (50 atoms, 5×5×5 k-mesh): 11 s on 16 vCPUs (AMD EPYC).", "Our DFT code, HSE06 single point (50 atoms, 3×3×3 k-mesh): 34 s on 16 vCPUs (AMD EPYC).", "Our DFT code, r²SCAN single point with band energies (50 atoms, 4×4×4 k-mesh, bands at 4 k-points): 10 s on 16 vCPUs (AMD EPYC).", "Our DFT code, r²SCAN DFPT Γ-point phonons, permittivity and Born charges with their ground state (50 atoms, 3×3×3 k-mesh, further k-points of its own for the field's response): 84 s on 16 vCPUs (AMD EPYC).", "pydefect, finite-size charge corrections, 22 runs: 2 to 4 s each on 4 vCPUs (AMD EPYC), summing to 59 s.", "Its runs, timed or not, include those on the perfect crystal, and any on an element, but not those behind its hull of competing phases."]}}